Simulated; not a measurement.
{"material": "Ti₃Pd₅ on AlN(10-10)", "family": "contacts to nitride semiconductors", "design": {"semiconductor": "AlN", "face": "(10-10)", "contact": "Ti3Pd5"}, "name": "Ti₃Pd₅ on AlN(10-10)", "semiconductor": "AlN", "semiconductor_face": "(10-10)", "contact": "Ti3Pd5", "contact_structure": "relaxed from COD 1522190", "contact_space_group": "P4/mmm", "spin": "none, so any magnetic order is left out", "terminating_element": null, "segregated_element": null, "method": "Periodic cells of alternating semiconductor and contact, each with two interfaces and its own orientation of the contact, which takes the strain. The learned potential PET-MAD chose each cell's endings and arrangement. Our DFT code then relaxed all but the semiconductor's middle in r²SCAN (PAW, 480 eV). A barrier joins r²SCAN's Fermi level to the bulk's HSE06 band edges through the electrostatic potential in that middle, with spin–orbit coupling in the valence edge. It and the interface energy are means of the cell's two interfaces. The interface energy is against the bulk semiconductor and the strained contact, whose strain energy is the learned potential's, at the chemical potentials given, which are in the middle of any range that is left free, and against the pure element for any added atoms. That with no reservoir has each cell at the potentials that favour it least, of those that the two crystals allow. A relaxation has settled once its forces are under 0.12 eV/Å and the next step promises under 0.03 eV, or once they are under 0.35 eV/Å and two steps have gained under 0.03 eV.", "check_against_measurements": {"summary": "This method failed its comparison with measurements on such contacts. Against published electron barriers of 13 contacts on GaN and AlN, it was 1.16 eV off (root mean square), though studies of n-type and p-type layers differ by more than that among themselves. Within one study, the difference between two contacts was 1.00 eV off, which is worse than the 0.42 eV of predicting none. AlGaN₂, BN, most compounds and interface energies are unchecked. That comparison came before the search was made to favour stoichiometric faces, and a rerun of most of its cases was still worse than predicting none. The calculated gaps of GaN and AlN are 3.15 and 5.61 eV, against a measured 3.43 (Liu et al., MRS Proceedings) and 6.02 (Physical Review B 82, 075208, 2010). So these values are this method's, and aren't known to be a real contact's.", "properties": {}}, "notes": ["with one cell, the barrier is that of the arrangement found, and another search could give a different one", "every interface is clean and at 0 K; the search lets the outer 3 to 4 Å of each crystal mix, which for a reactive metal can take up most or all of the contact, as that may be only 11 Å thick", "the search is short and can miss the lowest arrangement, and the barriers have no image lowering or band bending", "the k-mesh is shifted to leave out the zone's centre, so states at a band's very edge aren't sampled; a negative barrier means that the Fermi level lies in the band, and its size is rough", "VASP supplied the band edges' small steps from the k-mesh to the true extrema, and the spin–orbit shift", "in choosing the cells, any more or less N than a stoichiometric face has was priced at whichever end of the semiconductor's range of chemical potentials favours it least"], "electron_barrier_eV": 2.97, "hole_barrier_eV": 2.64, "hse06_band_gap_eV": 5.61, "interface_energy_J_per_m2": 1.91, "interface_energy_with_no_reservoir_J_per_m2": 2.0, "values_are": "means over the cells", "cells_without_a_result": 0, "barrier_standard_error_eV": 0.29, "barrier_standard_error_is": "from the difference between a cell's two interfaces", "chemical_potentials_against_the_elements_eV": {"Al": -1.63, "N": -1.63, "Ti": -0.86, "Pd": -0.51}, "cells": [{"contact_face": "(001)", "contact_strains_percent": [1.2, -5.2], "area_angstrom2": 61.8, "formula": "Al72N72Pd48Ti28", "electron_barrier_eV": 2.97, "hole_barrier_eV": 2.64, "interface_energy_J_per_m2": 1.91, "rough_electron_barriers_at_the_semiconductors_upper_and_lower_faces_from_the_field_in_its_middle_eV": [3.25, 2.68], "k_mesh": [4, 4, 1], "largest_force_eV_per_angstrom": 0.069, "relaxation_settled": true, "thickest_mixed_layer_angstrom": 0.0, "contact_atoms": 76, "contact_atoms_over_3.6_angstrom_from_the_semiconductors": 60, "structure_from_the_learned_potential": {"lattice_angstrom": [[6.212, 0.0, 0.0], [0.0, 9.947, 0.0], [-1.525, 0.817, 43.755]], "species": ["Pd", "Pd", "Pd", "Pd", "Pd", "Pd", "Pd", "Pd", "Pd", "Pd", "Pd", "Pd", "Ti", "Ti", "Ti", "Ti", "Al", "Al", "Al", "N", "Al", "N", "N", "N", "N", "N", "Al", "Al", "N", "N", "Al", "Al", "Al", "Al", "N", "N", "Al", "Al", "N", "N", "N", "N", "N", "N", "Al", "Al", "Al", "Al", "Al", "N", "Al", "N", "Al", "N", "Al", "N", "Al", "N", "Al", "N", "Al", "N", "Al", "N", "Al", "N", "Al", "N", "Al", "N", "Al", "N", "Al", "N", "Al", "N", "Al", "N", "Al", "N", "Al", "N", "Al", "N", "Al", "N", "Al", "N", "Al", "N", "Al", "N", "Al", "N", "Al", "N", "Al", "N", "Al", "N", "Al", "N", "Al", "N", "Al", "N", "Al", "N", "Al", "N", "Al", "N", "Al", "N", "Al", "N", "Al", "N", "Al", "N", "Al", "N", "Al", "N", "Al", "N", "Al", "N", "Al", "Al", "Al", "Al", "N", "N", "N", "N", "Al", "Al", "N", "N", "N", "Al", "N", "Al", "N", "N", "Al", "Al", "N", "N", "Al", "Al", "Al", "Al", "N", "N", "N", "N", "Al", "Al", "Pd", "Pd", "Pd", "Pd", "Pd", "Pd", "Ti", "Ti", "Ti", "Ti", "Ti", "Ti", "Pd", "Pd", "Pd", "Pd", "Pd", "Pd", "Pd", "Pd", "Pd", "Pd", "Pd", "Pd", "Ti", "Ti", "Ti", "Ti", "Ti", "Ti", "Pd", "Pd", "Pd", "Pd", "Pd", "Pd", "Pd", "Pd", "Pd", "Pd", "Pd", "Pd", "Ti", "Ti", "Ti", "Ti", "Ti", "Ti", "Pd", "Pd", "Pd", "Pd", "Pd", "Pd", "Ti", "Ti", "Ti", "Ti", "Ti", "Ti"], "cartesian_positions_angstrom": [[3.073, 1.769, -15.814], [6.179, 1.769, -15.814], [3.08, 5.595, -15.751], [6.187, 5.595, -15.751], [3.07, 8.772, -15.738], [6.176, 8.772, -15.738], [1.517, 3.623, -14.41], [4.623, 3.623, -14.41], [1.516, 0.255, -13.657], [4.621, 0.255, -13.657], [4.65, 6.009, -13.435], [1.544, 6.009, -13.435], [6.208, 7.922, -13.105], [3.102, 7.922, -13.105], [3.072, 2.343, -13.036], [6.178, 2.342, -13.036], [-0.003, 5.027, -11.344], [3.103, 5.027, -11.344], [3.11, 0.054, -11.218], [3.102, 3.086, -11.229], [0.004, 10.001, -11.218], [6.208, 3.086, -11.229], [6.209, 8.116, -11.181], [3.103, 8.116, -11.181], [1.55, 5.554, -10.348], [4.657, 5.554, -10.348], [1.551, 7.45, -10.325], [4.657, 7.45, -10.325], [1.556, 0.632, -10.293], [4.662, 0.632, -10.293], [4.655, 2.518, -10.282], [1.549, 2.518, -10.282], [1.552, 4.986, -8.516], [4.657, 4.986, -8.516], [4.658, 8.049, -8.545], [1.552, 8.05, -8.545], [1.554, 9.95, -8.494], [4.659, 9.95, -8.494], [4.657, 3.093, -8.521], [1.551, 3.092, -8.521], [-0.002, 5.574, -7.637], [3.104, 5.574, -7.636], [-0.0, 0.597, -7.621], [3.106, 0.596, -7.621], [3.105, 7.468, -7.621], [6.211, 7.468, -7.621], [3.104, 2.495, -7.608], [6.21, 2.496, -7.608], [3.106, 0.011, -5.815], [3.106, 8.06, -5.842], [3.106, 4.989, -5.823], [3.106, 3.09, -5.836], [6.212, 0.012, -5.815], [6.212, 8.061, -5.841], [6.212, 4.99, -5.823], [6.212, 3.09, -5.836], [1.553, 7.475, -4.931], [1.553, 5.576, -4.931], [1.553, 2.501, -4.931], [1.553, 0.602, -4.931], [4.659, 7.475, -4.931], [4.659, 5.576, -4.931], [4.659, 2.501, -4.931], [4.659, 0.602, -4.931], [4.659, 0.014, -3.138], [4.659, 8.062, -3.138], [4.659, 4.988, -3.138], [4.659, 3.089, -3.138], [1.553, 0.014, -3.138], [1.553, 8.062, -3.138], [1.553, 4.988, -3.138], [1.553, 3.089, -3.138], [3.106, 7.475, -2.242], [3.106, 5.576, -2.242], [3.106, 2.501, -2.242], [3.106, 0.602, -2.242], [6.212, 7.475, -2.242], [6.212, 5.576, -2.242], [6.212, 2.501, -2.242], [6.212, 0.602, -2.242], [6.212, 0.014, -0.448], [6.212, 8.062, -0.448], [6.212, 4.988, -0.448], [6.212, 3.089, -0.448], [3.106, 0.014, -0.448], [3.106, 8.062, -0.448], [3.106, 4.988, -0.448], [3.106, 3.089, -0.448], [4.659, 7.475, 0.448], [4.659, 5.576, 0.448], [4.659, 2.501, 0.448], [4.659, 0.602, 0.448], [1.553, 7.475, 0.448], [1.553, 5.576, 0.448], [1.553, 2.501, 0.448], [1.553, 0.602, 0.448], [1.553, 0.014, 2.242], [1.553, 8.062, 2.242], [1.553, 4.988, 2.242], [1.553, 3.089, 2.242], [4.659, 0.014, 2.242], [4.659, 8.062, 2.242], [4.659, 4.988, 2.242], [4.659, 3.089, 2.242], [6.212, 7.475, 3.138], [6.212, 5.576, 3.138], [6.212, 2.501, 3.138], [6.212, 0.602, 3.138], [3.106, 7.475, 3.138], [3.106, 5.576, 3.138], [3.106, 2.501, 3.138], [3.106, 0.602, 3.138], [3.106, 0.014, 4.931], [3.106, 8.062, 4.931], [3.106, 4.988, 4.931], [3.106, 3.089, 4.931], [6.212, 0.014, 4.931], [6.212, 8.062, 4.931], [6.212, 4.988, 4.931], [6.212, 3.089, 4.931], [1.553, 7.474, 5.826], [1.553, 5.576, 5.833], [1.553, 2.5, 5.818], [1.553, 0.602, 5.831], [4.659, 7.473, 5.825], [4.659, 5.576, 5.834], [4.659, 2.5, 5.818], [4.658, 0.601, 5.831], [1.554, 9.962, 7.618], [4.66, 9.961, 7.618], [1.554, 4.992, 7.623], [4.66, 4.991, 7.623], [4.66, 3.091, 7.617], [1.554, 3.092, 7.618], [4.66, 8.061, 7.634], [1.554, 8.062, 7.634], [0.002, 2.5, 8.487], [3.107, 2.502, 8.487], [3.107, 0.607, 8.516], [0.0, 0.606, 8.517], [3.107, 5.569, 8.53], [3.107, 7.462, 8.512], [0.001, 5.568, 8.531], [6.214, 7.46, 8.512], [0.003, 3.103, 10.305], [3.108, 3.104, 10.305], [3.108, 9.962, 10.313], [0.002, 9.961, 10.313], [0.003, 8.082, 10.333], [3.109, 8.084, 10.333], [0.003, 4.998, 10.344], [3.109, 4.999, 10.344], [4.661, 2.464, 11.122], [1.555, 2.463, 11.122], [1.554, 0.606, 11.146], [4.661, 0.607, 11.146], [1.555, 5.631, 11.139], [4.662, 5.632, 11.139], [4.661, 7.493, 11.179], [1.556, 7.492, 11.179], [1.555, 9.859, 13.175], [4.661, 9.859, 13.175], [4.663, 5.833, 13.255], [1.557, 5.833, 13.255], [4.666, 2.886, 13.584], [1.56, 2.886, 13.584], [3.11, 7.853, 14.231], [0.004, 7.853, 14.231], [3.111, 1.208, 14.94], [6.217, 1.208, 14.94], [3.111, 4.547, 14.998], [6.216, 4.547, 14.998], [4.663, 9.281, 15.882], [1.557, 9.281, 15.883], [1.554, 6.433, 15.913], [4.66, 6.432, 15.913], [4.662, 2.875, 16.358], [1.556, 2.875, 16.358], [6.216, 0.97, 17.696], [6.213, 7.845, 17.828], [6.215, 4.778, 17.736], [3.11, 0.97, 17.696], [3.107, 7.845, 17.828], [3.109, 4.778, 17.736], [4.661, 9.496, 19.221], [4.661, 6.202, 19.268], [4.661, 2.871, 19.011], [1.555, 9.496, 19.221], [1.556, 6.202, 19.268], [1.555, 2.871, 19.011], [6.213, 1.317, 20.459], [6.215, 7.897, 20.611], [6.215, 4.387, 20.515], [3.107, 1.317, 20.459], [3.109, 7.896, 20.611], [3.109, 4.387, 20.515], [4.662, 9.636, 22.19], [4.662, 6.125, 22.119], [4.661, 2.784, 22.271], [1.556, 9.637, 22.19], [1.556, 6.125, 22.119], [1.555, 2.784, 22.271], [6.215, 1.203, 23.628], [6.213, 7.827, 23.344], [6.214, 4.533, 23.412], [3.109, 1.203, 23.628], [3.107, 7.826, 23.344], [3.108, 4.533, 23.412], [4.656, 9.225, 25.024], [4.658, 6.198, 25.078], [4.659, 3.138, 25.097], [1.551, 9.225, 25.024], [1.553, 6.197, 25.078], [1.554, 3.135, 25.097], [6.204, 1.165, 26.49], [6.21, 7.896, 26.703], [6.213, 4.541, 26.747], [3.098, 1.165, 26.491], [3.104, 7.896, 26.704], [3.107, 4.541, 26.747]]}, "structure_relaxed_in_r2scan": {"lattice_angstrom": [[6.212, 0.0, 0.0], [0.0, 9.947, 0.0], [-1.528, 0.906, 43.779]], "species": ["Pd", "Pd", "Pd", "Pd", "Pd", "Pd", "Pd", "Pd", "Pd", "Pd", "Pd", "Pd", "Ti", "Ti", "Ti", "Ti", "Al", "Al", "Al", "N", "Al", "N", "N", "N", "N", "N", "Al", "Al", "N", "N", "Al", "Al", "Al", "Al", "N", "N", "Al", "Al", "N", "N", "N", "N", "N", "N", "Al", "Al", "Al", "Al", "Al", "N", "Al", "N", "Al", "N", "Al", "N", "Al", "N", "Al", "N", "Al", "N", "Al", "N", "Al", "N", "Al", "N", "Al", "N", "Al", "N", "Al", "N", "Al", "N", "Al", "N", "Al", "N", "Al", "N", "Al", "N", "Al", "N", "Al", "N", "Al", "N", "Al", "N", "Al", "N", "Al", "N", "Al", "N", "Al", "N", "Al", "N", "Al", "N", "Al", "N", "Al", "N", "Al", "N", "Al", "N", "Al", "N", "Al", "N", "Al", "N", "Al", "N", "Al", "N", "Al", "N", "Al", "N", "Al", "N", "Al", "Al", "Al", "Al", "N", "N", "N", "N", "Al", "Al", "N", "N", "N", "Al", "N", "Al", "N", "N", "Al", "Al", "N", "N", "Al", "Al", "Al", "Al", "N", "N", "N", "N", "Al", "Al", "Pd", "Pd", "Pd", "Pd", "Pd", "Pd", "Ti", "Ti", "Ti", "Ti", "Ti", "Ti", "Pd", "Pd", "Pd", "Pd", "Pd", "Pd", "Pd", "Pd", "Pd", "Pd", "Pd", "Pd", "Ti", "Ti", "Ti", "Ti", "Ti", "Ti", "Pd", "Pd", "Pd", "Pd", "Pd", "Pd", "Pd", "Pd", "Pd", "Pd", "Pd", "Pd", "Ti", "Ti", "Ti", "Ti", "Ti", "Ti", "Pd", "Pd", "Pd", "Pd", "Pd", "Pd", "Ti", "Ti", "Ti", "Ti", "Ti", "Ti"], "cartesian_positions_angstrom": [[3.082, 1.744, -15.835], [6.188, 1.744, -15.835], [3.085, 5.595, -15.782], [6.192, 5.595, -15.782], [3.079, 8.688, -15.752], [6.185, 8.688, -15.752], [1.532, 3.646, -14.456], [4.638, 3.646, -14.456], [1.526, 0.268, -13.641], [4.632, 0.268, -13.641], [4.65, 6.033, -13.464], [1.544, 6.033, -13.464], [6.206, 7.95, -13.102], [3.101, 7.95, -13.102], [3.088, 2.376, -13.047], [6.194, 2.376, -13.047], [-0.002, 5.058, -11.368], [3.104, 5.058, -11.368], [3.109, 0.074, -11.219], [3.102, 3.102, -11.245], [0.003, 10.021, -11.219], [6.208, 3.102, -11.245], [6.209, 8.13, -11.174], [3.103, 8.13, -11.174], [1.551, 5.57, -10.337], [4.657, 5.57, -10.337], [1.55, 7.461, -10.337], [4.656, 7.461, -10.337], [1.555, 0.641, -10.269], [4.661, 0.641, -10.269], [4.655, 2.524, -10.311], [1.549, 2.524, -10.311], [1.552, 4.993, -8.538], [4.658, 4.993, -8.538], [4.658, 8.056, -8.534], [1.552, 8.056, -8.534], [1.553, 9.956, -8.502], [4.659, 9.956, -8.502], [4.657, 3.098, -8.525], [1.552, 3.098, -8.525], [-0.001, 5.575, -7.631], [3.105, 5.575, -7.631], [0.0, 0.602, -7.611], [3.106, 0.602, -7.611], [3.105, 7.471, -7.63], [6.211, 7.471, -7.63], [3.105, 2.502, -7.623], [6.211, 2.502, -7.623], [3.106, 0.013, -5.823], [3.106, 8.061, -5.834], [3.106, 4.99, -5.834], [3.106, 3.09, -5.832], [6.212, 0.012, -5.823], [6.212, 8.061, -5.834], [6.212, 4.99, -5.834], [6.212, 3.09, -5.832], [1.553, 7.475, -4.931], [1.553, 5.576, -4.931], [1.553, 2.501, -4.931], [1.553, 0.602, -4.931], [4.659, 7.475, -4.931], [4.659, 5.576, -4.931], [4.659, 2.501, -4.931], [4.659, 0.602, -4.931], [4.659, 0.014, -3.138], [4.659, 8.062, -3.138], [4.659, 4.988, -3.138], [4.659, 3.089, -3.138], [1.553, 0.014, -3.138], [1.553, 8.062, -3.138], [1.553, 4.988, -3.138], [1.553, 3.089, -3.138], [3.106, 7.475, -2.242], [3.106, 5.576, -2.242], [3.106, 2.501, -2.242], [3.106, 0.602, -2.242], [6.212, 7.475, -2.242], [6.212, 5.576, -2.242], [6.212, 2.501, -2.242], [6.212, 0.602, -2.242], [6.212, 0.014, -0.448], [6.212, 8.062, -0.448], [6.212, 4.988, -0.448], [6.212, 3.089, -0.448], [3.106, 0.014, -0.448], [3.106, 8.062, -0.448], [3.106, 4.988, -0.448], [3.106, 3.089, -0.448], [4.659, 7.475, 0.448], [4.659, 5.576, 0.448], [4.659, 2.501, 0.448], [4.659, 0.602, 0.448], [1.553, 7.475, 0.448], [1.553, 5.576, 0.448], [1.553, 2.501, 0.448], [1.553, 0.602, 0.448], [1.553, 0.014, 2.242], [1.553, 8.062, 2.242], [1.553, 4.988, 2.242], [1.553, 3.089, 2.242], [4.659, 0.014, 2.242], [4.659, 8.062, 2.242], [4.659, 4.988, 2.242], [4.659, 3.089, 2.242], [6.212, 7.475, 3.138], [6.212, 5.576, 3.138], [6.212, 2.501, 3.138], [6.212, 0.602, 3.138], [3.106, 7.475, 3.138], [3.106, 5.576, 3.138], [3.106, 2.501, 3.138], [3.106, 0.602, 3.138], [3.106, 0.014, 4.931], [3.106, 8.062, 4.931], [3.106, 4.988, 4.931], [3.106, 3.089, 4.931], [6.212, 0.014, 4.931], [6.212, 8.062, 4.931], [6.212, 4.988, 4.931], [6.212, 3.089, 4.931], [1.553, 7.473, 5.833], [1.553, 5.576, 5.828], [1.553, 2.5, 5.83], [1.553, 0.602, 5.824], [4.659, 7.473, 5.833], [4.659, 5.576, 5.828], [4.659, 2.5, 5.83], [4.659, 0.602, 5.824], [1.553, 9.966, 7.625], [4.659, 9.966, 7.625], [1.553, 4.991, 7.632], [4.659, 4.991, 7.632], [4.659, 3.092, 7.617], [1.553, 3.092, 7.617], [4.659, 8.063, 7.628], [1.553, 8.063, 7.628], [0.0, 2.506, 8.512], [3.106, 2.506, 8.512], [3.106, 0.61, 8.507], [0.0, 0.61, 8.507], [3.106, 5.575, 8.524], [3.106, 7.466, 8.521], [0.0, 5.575, 8.524], [6.212, 7.466, 8.521], [0.0, 3.106, 10.307], [3.106, 3.106, 10.307], [3.106, 9.981, 10.322], [0.0, 9.981, 10.322], [0.0, 8.099, 10.316], [3.106, 8.099, 10.316], [0.0, 4.997, 10.355], [3.106, 4.997, 10.355], [4.659, 2.476, 11.178], [1.553, 2.476, 11.178], [1.553, 0.616, 11.136], [4.659, 0.616, 11.136], [1.553, 5.657, 11.124], [4.659, 5.657, 11.124], [4.659, 7.511, 11.168], [1.553, 7.511, 11.168], [1.554, 9.829, 13.158], [4.66, 9.829, 13.158], [4.66, 5.853, 13.231], [1.554, 5.853, 13.231], [4.66, 2.885, 13.602], [1.554, 2.885, 13.602], [3.107, 7.846, 14.309], [0.001, 7.846, 14.309], [3.107, 1.22, 14.928], [6.213, 1.22, 14.928], [3.107, 4.514, 14.986], [6.213, 4.514, 14.986], [4.66, 9.299, 15.873], [1.554, 9.299, 15.873], [1.554, 6.393, 15.9], [4.66, 6.393, 15.9], [4.66, 2.857, 16.352], [1.554, 2.857, 16.352], [6.213, 0.976, 17.674], [6.213, 7.823, 17.805], [6.213, 4.741, 17.713], [3.107, 0.976, 17.674], [3.107, 7.823, 17.805], [3.107, 4.741, 17.713], [4.66, 9.477, 19.172], [4.66, 6.191, 19.229], [4.66, 2.85, 19.011], [1.554, 9.477, 19.172], [1.554, 6.191, 19.229], [1.554, 2.85, 19.011], [6.213, 1.271, 20.446], [6.213, 7.885, 20.584], [6.213, 4.388, 20.49], [3.107, 1.271, 20.447], [3.107, 7.885, 20.584], [3.107, 4.388, 20.49], [4.66, 9.595, 22.196], [4.66, 6.121, 22.099], [4.66, 2.793, 22.269], [1.554, 9.596, 22.196], [1.554, 6.121, 22.099], [1.554, 2.793, 22.269], [6.213, 1.203, 23.604], [6.213, 7.809, 23.353], [6.213, 4.522, 23.418], [3.107, 1.203, 23.604], [3.107, 7.809, 23.353], [3.107, 4.522, 23.417], [4.66, 9.252, 25.006], [4.659, 6.182, 25.042], [4.661, 3.159, 25.134], [1.555, 9.252, 25.006], [1.554, 6.182, 25.042], [1.555, 3.159, 25.134], [6.212, 1.196, 26.524], [6.213, 7.936, 26.641], [6.214, 4.581, 26.752], [3.106, 1.196, 26.524], [3.107, 7.936, 26.642], [3.108, 4.581, 26.752]]}}], "notes_on_the_results": {"notes": ["the search could add or remove atoms at the chemical potentials given, as if from a reservoir, and the interface energy includes what that gained; had the two crystals been their only source, with pure elements left over, the same cells would give 2.00 J/m², or less if those elements reacted in turn"]}, "run_times": ["structure search with the learned potential PET-MAD (220 atoms): 1,352 s on 16 vCPUs (AMD EPYC).", "r²SCAN relaxation in our DFT code (220 atoms): 579 s on 16 vCPUs (Intel Xeon).", "r²SCAN single point in our DFT code (220 atoms): 2,952 s on 16 vCPUs (Intel Xeon)."]}